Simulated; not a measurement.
{"formula": "Na2TlCrBr6", "space_group": "R3", "property": "magnetic ground state among collinear orders", "method": {"name": "r²SCAN+U+rVV10 (U = 1 eV on Cr)", "program": "dft", "known_error": "On oxides and halides with a U in our tests, it told rightly whether a magnet has a net moment or is an antiferromagnet in 158 of 184, missed measured ordered moments by 0.3 μB on average, and gave an order to 10 of 11 that really have none. Its competing phases and elements may have used any of our builds. Put on one zero, their energies agreed within 0.13 meV per atom in nine of ten, but about one magnetic run in fifty ended in another state."}, "notes": ["The moments are spins alone, and a site's is that within a sphere whose radius is about 0.4 of its atom's shortest bond.", "A label such as Br2 counts that element's sites, in the structure's order.", "The values with spin–orbit coupling rest on a further run, with no atom moved and the spins started along c. All the others leave it out.", "In our tests on five chlorides and bromides, the gap in r²SCAN with a U was up to 1.5 eV too narrow."], "caution": "Some of these results are doubtful; see the notes after them.", "structure": {"cell": {"a": 7.2, "c": 19.744}, "sites": [["Na", "3a", 0, 0, 0], ["Na", "3a", 0, 0, 0.4779], ["Tl", "3a", 0, 0, 0.1853], ["Cr", "3a", 0, 0, 0.6685], ["Br", "9b", -0.0025, 0.2896, 0.7411], ["Br", "9b", 0.0325, 0.7368, 0.5912]], "relaxed_in": "r²SCAN+U+rVV10 (U = 1 eV on Cr)", "starting_structure": "a calculated one from the Alexandria database"}, "values": {"magnetic_order": "ferromagnetic", "kind_of_order_is_decided_in_this_method": false, "net_moment_μB_per_formula_unit": 3.0, "magnetisation_T": 0.12, "site_moments_μB": {"Cr": 2.93, "Br2": -0.03}, "with_spin_orbit": {"sizes_of_spin_moments_μB": {"Cr": 2.94}, "net_spin_moment_μB_per_formula_unit": 3.0}, "without_it_on_the_same_k_points": {"sizes_of_spin_moments_μB": {"Cr": 2.93}, "net_spin_moment_μB_per_formula_unit": 3.0}, "list_of_orders": [{"order": "spins opposed in 2/3 of the Cr–Cr pairs at 7.20 Å and 1/3 at 7.78 Å", "energy_meV_per_magnetic_atom": -0.1}, {"order": "spins opposed in 2/3 of the Cr–Cr pairs at 7.20 Å and 2/3 at 7.78 Å", "energy_meV_per_magnetic_atom": -0.1}, {"order": "parallel spins", "energy_meV_per_magnetic_atom": 0}, {"order": "spins opposed in none of the Cr–Cr pairs at 7.20 Å and all at 7.78 Å", "energy_meV_per_magnetic_atom": 0.4}]}, "ground_state": {"method": "r²SCAN+U+rVV10", "program": "dft", "energy_above_hull_meV_per_atom": 63}, "notes_on_the_results": {"notes": ["By their coarse meshes of k-points, the list's energies can be several meV off.", "The magnetic order is undecided, since the lowest states are too close to rank with confidence. One of them has opposed spins and no net moment, and the values are for another. The spins lie 7.2 Å or more apart and hardly couple, so they would be paramagnetic at all but the lowest temperatures.", "No state is clearly lower than this one, of those found from five collinear starts. The list's distances and energies, per Cr, are from rougher runs with fewer k-points, on the structure relaxed from parallel spins. With the full k-points, and relaxed only where that promised a gain, the best other state lies 0.1 meV per Cr lower. That is so slight that parallel spins are shown by convention. The gap depends on the order: in r²SCAN+U+rVV10 and on the same k-points, another state, with opposed spins and no net moment, has a gap that is 0.14 eV wider. The list leaves out the state without moments, which lies at +3432."]}}